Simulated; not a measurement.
{"material": "amorphous SiO₂/largely crystalline HfO₂ with an oxide layer of 75% Ac and 25% Ce", "family": "dipole layers between amorphous silica and largely crystalline hafnia", "design": {"dopant": "Ac", "codopant": "Ce", "share": 25}, "added_cations_1e14_per_cm2": {"Ac": 5.44, "Ce": 1.81}, "method": "Learned potentials made this structure. NEP89 quenched the two films, and PET-MAD relaxed them, and then, with every mass set to 25 u, melted the middle of the stack at 5000 K, held it at 3200 K for 4.5 ps, cooled it to 1400 K in 9 ps and then to 100 K, and relaxed it. r²SCAN at 500 eV (PAW, Γ point, dipole correction) then relaxed it for up to 12 steps, towards 0.12 eV/Å. Atoms tagged 0 stayed where the potentials put them, and those tagged 2 moved as one body. The undoped stacks' and crystalline oxides' values were calculated beforehand in the DFT code, with the same PAW files. A threshold shift is the vacuum step of a blank, which is the same stack with a layer of HfO₂, less this stack's.", "check_against_measurements": "This method missed its check: for six elements, differences between mean shifts were 0.32 V off, where 0.25 was allowed and predicting no change gives 0.44. That supports a large change's direction, and not its size. The other quantities are unchecked. No measured shift was compared for Ac. No measured shift was compared for Ce.", "limits": "There is no silicon channel, gate metal or fixed charge, and the layer was put at the interface by hand. The potentials have no explicit long-range electrostatics. PET-MAD's energies favour large dipoles more than r²SCAN's do, so it probably exaggerates differences between layers. The slab's free faces can set its gap. The melt's height is fixed by an assumed volume for each oxide, which the added thickness mostly repeats.", "note": "This is one small glass. Its step scatters from glass to glass by 0.6 to 1.2 V, depending on the layer, so only the mean of many is a prediction. A state's shares are as the DFT code divides it among the atoms, and another division would give other shares.", "zero_of_the_shifts": "The blank only adds HfO₂ to HfO₂, which should shift nothing, yet its vacuum step lies 0.26 ± 0.05 V from that of the stack with no layer, for an unknown cause. So the zero of these shifts is unsure by about that much, and those from the blank were mostly more negative than the measured ones.", "threshold_shift_of_all_cells_V": {"mean": -0.518, "standard_error": 0.067, "cells": 126, "mean_from_the_stack_with_no_layer": -0.249}, "r2SCAN": {"vacuum_step_hafnia_less_silica_eV": -0.398, "slab_gap_eV": 1.728, "highest_filled_state_shares": {"Si": 0.01, "O": 0.94, "Hf": 0.03, "Ce": 0.01, "Ac": 0.01}, "lowest_empty_state_shares": {"Si": 0.0, "O": 0.04, "Hf": 0.0, "Ce": 0.96, "Ac": 0.0}, "threshold_shift_V": -1.624, "largest_force_left_eV_per_angstrom": 0.062, "dopants": {"Ac": {"effective_coordination_number": 5.94, "oxygen_bond_angstrom": 2.518, "share_of_its_oxygens_on_Si": 0.39, "share_of_its_oxygens_on_Hf": 0.54}, "Ce": {"effective_coordination_number": 4.18, "oxygen_bond_angstrom": 2.187, "share_of_its_oxygens_on_Si": 0.4, "share_of_its_oxygens_on_Hf": 0.4}}, "Si_O_Si_bridges": 41, "oxygens_on_one_Si": 13, "O_O_bonds": 0}, "structure_from_the_learned_potentials": {"cell_angstrom": [10.5, 10.5, 30.0], "elements": "Si O Si O Si O Si Si O O O Si O Si O O O Si O O O O Si O Si O O O O Si O O O O O O Si Si Si Si Si O O O O O Si O O O O O O O O O Si O O O Si Si O O O Si O Si O O Si Si O O Hf Hf O O Hf O Hf O O O O Hf Hf O Hf O Hf O O Hf O O O O O Hf O Hf O O O O Hf O O O O Hf O O Hf O O Hf Hf O O Hf O Hf Hf O Hf O O O Hf O O O Hf O O O O O O Hf Hf O O O O Ce Ac O O O O Ce Ac Ac Ac O O Ac Ac O O O O", "tags": "010100001111110111111101100110010010111010000111100000100001010011010010121221122121122112221112211121211111221211112211122212121221221222121222111111111111111111111", "positions_angstrom": [[3.743, 9.258, 7.53], [4.006, 4.572, 10.601], [0.996, 9.025, 6.689], [4.123, 1.951, 11.391], [5.669, 6.847, 7.696], [3.729, 0.395, 7.744], [1.188, 6.043, 6.369], [9.689, 3.949, 6.138], [7.008, 7.853, 13.462], [8.867, 9.665, 14.779], [9.17, 3.803, 12.415], [8.722, 0.933, 9.492], [0.266, 8.071, 10.754], [9.978, 3.185, 11.159], [6.398, 7.084, 9.121], [0.116, 8.166, 13.546], [5.401, 8.611, 11.517], [8.343, 5.236, 12.468], [8.956, 2.039, 10.64], [9.105, 9.899, 9.835], [6.044, 0.031, 15.879], [0.837, 2.444, 11.654], [3.985, 4.706, 6.491], [7.549, 5.178, 13.846], [3.642, 1.502, 12.963], [5.349, 4.508, 5.565], [6.988, 3.467, 7.399], [7.637, 10.108, 12.351], [8.046, 1.417, 14.317], [10.188, 5.199, 8.804], [9.614, 4.097, 7.765], [1.779, 6.627, 12.203], [8.946, 6.193, 9.088], [3.477, 3.138, 6.729], [2.264, 0.598, 12.797], [4.702, 2.614, 8.811], [4.69, 10.244, 15.058], [10.054, 8.521, 15.041], [4.271, 3.081, 10.289], [4.295, 1.884, 7.426], [8.614, 0.2, 13.493], [2.595, 9.152, 6.381], [4.532, 5.652, 7.741], [8.241, 4.316, 5.432], [0.747, 9.041, 8.299], [3.25, 2.739, 13.874], [0.312, 7.298, 12.196], [7.899, 7.934, 10.971], [6.92, 6.414, 19.197], [8.18, 1.117, 6.394], [0.695, 7.567, 6.022], [9.844, 1.242, 8.404], [0.072, 10.287, 6.2], [0.232, 5.026, 5.552], [1.01, 0.026, 10.566], [2.716, 5.594, 5.966], [6.854, 4.629, 6.247], [5.634, 1.477, 6.614], [7.288, 1.22, 8.805], [4.743, 0.515, 13.594], [9.772, 1.103, 6.752], [6.904, 8.659, 12.069], [5.046, 8.304, 7.194], [3.22, 8.6, 8.923], [7.424, 5.411, 11.096], [7.705, 6.649, 10.044], [6.85, 6.189, 6.757], [0.164, 9.366, 9.781], [0.929, 5.877, 7.98], [10.278, 2.436, 5.954], [0.906, 0.832, 11.96], [7.044, 1.832, 7.309], [4.317, 6.775, 18.725], [3.184, 3.171, 22.555], [7.934, 0.179, 16.635], [1.935, 6.663, 24.141], [6.038, 4.917, 24.565], [7.119, 10.005, 18.448], [3.075, 10.14, 20.371], [0.789, 4.914, 24.568], [1.936, 3.165, 24.141], [9.181, 4.968, 17.055], [8.433, 3.164, 22.555], [7.1, 8.515, 20.577], [7.166, 1.389, 20.361], [9.847, 8.413, 23.037], [7.185, 3.166, 24.142], [9.219, 7.43, 15.872], [3.092, 3.233, 20.46], [0.791, 8.414, 24.561], [4.598, 8.417, 23.037], [5.712, 10.167, 22.752], [9.403, 7.13, 18.771], [5.479, 4.989, 18.668], [4.322, 1.38, 20.835], [0.79, 1.416, 24.564], [8.432, 6.668, 22.554], [6.398, 5.182, 16.829], [9.638, 10.078, 18.947], [5.785, 8.368, 19.024], [3.232, 4.919, 24.513], [8.376, 6.793, 20.525], [0.461, 6.662, 22.752], [4.45, 8.628, 14.914], [0.55, 3.298, 15.209], [1.625, 2.231, 17.588], [8.22, 10.24, 20.406], [9.212, 4.966, 20.868], [0.463, 3.166, 22.751], [3.182, 10.165, 22.553], [1.668, 7.031, 18.688], [9.848, 4.913, 23.038], [9.675, 1.326, 20.889], [0.787, 9.166, 15.841], [0.343, 1.274, 18.924], [6.807, 3.741, 19.406], [8.482, 1.419, 24.513], [1.934, 10.164, 24.138], [0.436, 8.48, 19.379], [9.638, 8.396, 20.97], [1.688, 9.952, 18.711], [9.848, 1.416, 23.037], [6.04, 1.415, 24.566], [7.184, 6.666, 24.14], [8.437, 3.068, 20.382], [3.232, 8.416, 24.512], [3.01, 6.66, 20.384], [3.232, 1.417, 24.506], [4.392, 8.36, 20.845], [8.479, 4.917, 24.51], [4.598, 4.917, 23.038], [1.915, 4.828, 20.171], [8.483, 8.416, 24.513], [8.432, 10.167, 22.556], [8.065, 6.573, 17.304], [5.712, 3.166, 22.753], [3.183, 6.666, 22.554], [6.041, 8.418, 24.564], [6.437, 7.845, 17.057], [0.459, 10.164, 22.751], [4.42, 5.001, 20.848], [4.6, 1.416, 23.036], [7.186, 10.166, 24.142], [5.711, 6.668, 22.75], [0.008, 4.36, 10.158], [4.369, 5.922, 13.719], [3.368, 0.261, 15.886], [5.816, 6.739, 14.788], [0.908, 4.735, 17.787], [9.9, 0.999, 16.737], [4.345, 9.805, 18.75], [2.181, 5.973, 16.025], [10.13, 0.46, 12.887], [1.31, 1.337, 15.72], [2.812, 8.233, 16.782], [5.522, 1.511, 18.523], [2.194, 4.882, 13.993], [1.896, 1.546, 20.24], [9.612, 6.23, 12.308], [8.455, 3.442, 15.461], [3.755, 7.216, 10.733], [1.859, 8.437, 20.808], [9.823, 2.998, 18.941], [7.408, 1.965, 17.081], [4.051, 3.515, 18.655]]}, "structure_after_r2SCAN": {"cell_angstrom": [10.5, 10.5, 30.0], "elements": "Si O Si O Si O Si Si O O O Si O Si O O O Si O O O O Si O Si O O O O Si O O O O O O Si Si Si Si Si O O O O O Si O O O O O O O O O Si O O O Si Si O O O Si O Si O O Si Si O O Hf Hf O O Hf O Hf O O O O Hf Hf O Hf O Hf O O Hf O O O O O Hf O Hf O O O O Hf O O O O Hf O O Hf O O Hf Hf O O Hf O Hf Hf O Hf O O O Hf O O O Hf O O O O O O Hf Hf O O O O Ce Ac O O O O Ce Ac Ac Ac O O Ac Ac O O O O", "tags": "010100001111110111111101100110010010111010000111100000100001010011010010121221122121122112221112211121211111221211112211122212121221221222121222111111111111111111111", "positions_angstrom": [[3.743, 9.258, 7.53], [4.049, 4.644, 10.564], [0.996, 9.025, 6.689], [4.331, 2.048, 11.38], [5.669, 6.847, 7.696], [3.729, 0.395, 7.744], [1.188, 6.043, 6.369], [9.689, 3.949, 6.138], [7.249, 7.951, 13.404], [9.085, 9.788, 14.737], [9.266, 3.855, 12.391], [8.729, 0.955, 9.507], [0.286, 8.064, 10.673], [10.061, 3.196, 11.151], [6.398, 7.084, 9.121], [0.271, 8.327, 13.374], [5.586, 8.843, 11.504], [8.424, 5.284, 12.442], [9.012, 2.071, 10.634], [9.141, 9.932, 9.833], [6.39, 0.227, 15.817], [0.958, 2.471, 11.58], [3.985, 4.706, 6.491], [7.628, 5.245, 13.816], [3.866, 1.515, 12.891], [5.349, 4.508, 5.565], [6.988, 3.467, 7.399], [7.905, 10.179, 12.279], [8.25, 1.573, 14.135], [10.188, 5.199, 8.804], [9.614, 4.097, 7.765], [1.826, 6.632, 12.103], [8.946, 6.193, 9.088], [3.477, 3.138, 6.729], [2.507, 0.6, 12.636], [4.702, 2.614, 8.811], [5.061, 10.407, 14.98], [10.267, 8.614, 14.895], [4.356, 3.17, 10.268], [4.295, 1.884, 7.426], [8.833, 0.304, 13.438], [2.595, 9.152, 6.381], [4.532, 5.652, 7.741], [8.241, 4.316, 5.432], [0.747, 9.041, 8.299], [3.38, 2.684, 13.857], [0.383, 7.331, 12.114], [7.978, 7.975, 10.898], [7.136, 6.571, 18.99], [8.18, 1.117, 6.394], [0.695, 7.567, 6.022], [9.844, 1.242, 8.404], [0.072, 10.287, 6.2], [0.232, 5.026, 5.552], [1.087, 0.038, 10.508], [2.716, 5.594, 5.966], [6.854, 4.629, 6.247], [5.634, 1.477, 6.614], [7.288, 1.22, 8.805], [5.056, 0.632, 13.492], [9.772, 1.103, 6.752], [7.084, 8.777, 12.028], [5.046, 8.304, 7.194], [3.22, 8.6, 8.923], [7.47, 5.444, 11.097], [7.722, 6.673, 10.035], [6.85, 6.189, 6.757], [0.191, 9.387, 9.771], [0.929, 5.877, 7.98], [10.278, 2.436, 5.954], [1.094, 0.862, 11.89], [7.044, 1.832, 7.309], [4.533, 6.937, 18.494], [3.461, 3.337, 22.275], [8.346, 0.226, 16.661], [2.212, 6.829, 23.862], [6.315, 5.084, 24.286], [7.266, 10.106, 18.344], [3.29, 10.331, 20.115], [1.065, 5.08, 24.288], [2.212, 3.331, 23.862], [9.405, 5.103, 16.935], [8.71, 3.331, 22.276], [7.347, 8.646, 20.413], [7.416, 1.565, 20.141], [10.124, 8.579, 22.758], [7.462, 3.332, 23.862], [9.448, 7.445, 15.613], [3.343, 3.381, 20.193], [1.068, 8.58, 24.282], [4.874, 8.583, 22.757], [5.989, 10.333, 22.472], [9.588, 7.375, 18.491], [5.691, 5.138, 18.47], [4.567, 1.544, 20.556], [1.067, 1.582, 24.285], [8.709, 6.834, 22.275], [6.567, 5.338, 16.608], [9.744, 10.264, 18.517], [6.013, 8.501, 18.867], [3.508, 5.085, 24.234], [8.63, 6.968, 20.257], [0.738, 6.828, 22.472], [4.795, 8.804, 14.792], [0.867, 3.54, 15.083], [1.951, 2.397, 17.381], [8.429, 10.405, 20.159], [9.451, 5.133, 20.6], [0.74, 3.332, 22.472], [3.458, 10.331, 22.274], [1.859, 7.195, 18.446], [10.125, 5.08, 22.759], [9.94, 1.436, 20.579], [0.996, 9.206, 15.731], [0.579, 1.448, 18.647], [7.063, 3.903, 19.132], [8.759, 1.585, 24.233], [2.211, 10.33, 23.859], [0.654, 8.663, 19.08], [9.905, 8.6, 20.684], [1.866, 10.167, 18.491], [10.125, 1.582, 22.758], [6.316, 1.582, 24.287], [7.46, 6.832, 23.861], [8.688, 3.235, 20.086], [3.509, 8.582, 24.232], [3.227, 6.829, 20.129], [3.509, 1.583, 24.227], [4.65, 8.516, 20.606], [8.756, 5.083, 24.23], [4.874, 5.083, 22.758], [2.183, 4.998, 19.938], [8.76, 8.582, 24.234], [8.709, 10.333, 22.276], [8.28, 6.688, 17.081], [5.988, 3.332, 22.473], [3.459, 6.832, 22.275], [6.317, 8.584, 24.285], [6.687, 7.998, 16.822], [0.736, 10.331, 22.472], [4.697, 5.162, 20.577], [4.877, 1.582, 22.756], [7.463, 10.332, 23.863], [5.988, 6.834, 22.471], [0.059, 4.367, 10.133], [4.617, 6.212, 13.268], [3.709, 0.431, 15.764], [5.976, 6.845, 14.657], [1.212, 4.907, 17.53], [10.272, 1.178, 16.476], [4.527, 9.92, 18.52], [2.723, 6.105, 15.823], [10.38, 0.531, 12.893], [1.664, 1.564, 15.504], [3.12, 8.417, 16.62], [5.739, 1.634, 18.214], [2.542, 4.981, 13.808], [2.128, 1.729, 19.998], [9.669, 6.298, 12.301], [8.735, 3.514, 15.364], [3.929, 7.329, 10.856], [2.098, 8.608, 20.524], [10.114, 3.18, 18.688], [7.849, 2.004, 17.086], [4.286, 3.667, 18.393]]}, "run_times": ["melt and quench of 2 cells with the learned potential PET-MAD, 64 runs (165 atoms): 2,107 to 7,137 s each on 4 vCPUs (AMD EPYC, Intel Xeon).", "r²SCAN relaxation, 128 runs (165 atoms): 450 to 18,720 s each on 16 vCPUs (AMD EPYC, Intel Xeon).", "HSE06 single point, 4 runs (165 atoms): 809 to 3,202 s each on 16 vCPUs (AMD EPYC, Intel Xeon)."]}